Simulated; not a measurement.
{"step": "HI* → H* + I*", "face": "ScSi(010)", "about": "Part of a network of reactions for the thermal atomic layer deposition of ScSi on itself. The slab was cut from the crystal at rev-vdW-DF2's lattice (a = 3.975, b = 9.870, c = 3.658 Å), and is 7.6 Å thick, with its lowest 50% of atoms held and Sc and Si outermost. In rev-vdW-DF2 it had the lowest surface energy of 26 endings of 9 low-index faces that aren't polar, each in its smallest cell, at chemical potentials midway between those of the film's equilibria with its two neighbouring solids. In rev-vdW-DF2's tests of this slab with Cl, CO and an adatom, a finer k-mesh than the energies' moved an energy of adsorption by up to 0.01 eV (0.6%), a wider cell (where the site was the same) by 0.007 eV (0.3%), and more held layers by 0.02 eV (1.1%), where the percentages are of those energies' mean size. Its low work function can bring the program's warning of density in the vacuum, but 7.5 Å more vacuum moved the energies of HN(CH₃)₂, CH₃ and Br by at most 0.001 eV (0.1% of their binding).", "method": "Plane-wave PAW DFT in our DFT code. rev-vdW-DF2 made the structures and vibrations, from starts that learned potentials proposed, and r²SCAN+rVV10, optB88-vdW and RPBE are single points on those structures. optB88-vdW is close kin to rev-vdW-DF2, so their agreement shows little, and RPBE has no dispersion, so it binds large fragments too weakly. A star marks what is adsorbed. Each fragment is alone in its cell on a clean face, where a film that grows is crowded and rough. Energies are electronic, with no zero-point energy unless they say so. The slab is Sc32Si32, with its lowest 32 atoms held, in a cell of 1.16 nm² by 25 Å, with a dipole correction. Its k-mesh is 2×2 shifted for structures and 3×3 for energies, which are extrapolated from a Gaussian smearing of 0.2 eV. Each energy had a search for lower electronic states. rev-vdW-DF2's also tested for a magnet, and the other methods have spin only where it found one. Wavenumbers are with the slab held still, so by the reduced mass the stretch of a bond to one of its atoms is too low, by up to about half where that atom is much the lighter. Reactants and products are each at their lowest found, and apart, from runs that aren't among those timed here. Free molecules and solids were relaxed in rev-vdW-DF2 too, in cells and meshes of their own, and each method has one cutoff for them and the slab. Atoms count as bonded within 1.22 times the sum of their covalent radii plus 0.1 Å, and hollows of different stacking aren't told apart.", "search": "The learned potential PET-MAD began 18 scans and 40 guesses with the bonds half made, and refined the lowest, which it also tried at 24 other places. Another learned potential climbed from 32 copies of the lowest tops. DFT tried 3 of the lowest paths, and a lower one may exist. Moves between sites and conformers are taken to be faster than the step. One calculator jumped between all these structures, which is the likely cause of any warning on its trajectory's energy.", "known_errors": ["Against 15 barriers of small molecules on Ru, Rh, Ir and NiAl, derived from measurements (three are those of functionals that match molecular beams, one of them RPBE), the mean absolute error was 0.41 eV (46% of the mean size) in rev-vdW-DF2, 0.50 (55%) in r²SCAN+rVV10, 0.35 (39%) in optB88-vdW and 0.16 (18%) in RPBE. On average rev-vdW-DF2 put the 7 from the gas 0.56 eV (77%) too low, the 5 splittings on the surface 0.29 eV (31%) too low and the 3 recombinations 0.28 eV (22%) too high. In rev-vdW-DF2, 29 differences between them of over 0.2 eV (0.87 on average) were 58% off, and 86% had the right sign. So rev-vdW-DF2 missed our pass mark (0.2 eV and 25%, with differences under 50% off and 85% right in sign). RPBE met it. Trends between faces are barely tested. No measured case had a halogen, a precursor or a large ligand, or was on Mo or a silicide.", "A random 162 steps were searched again on PET-MAD alone, about three times as hard and from another seed. In rev-vdW-DF2 its top was over 0.1 eV lower (about 14% of a typical barrier) in 24, and that much higher in 11. Only 10 of the lower ones were converged saddles that lead to the products, and those were at most 0.5 eV lower.", "As a test of the program alone, VASP made r²SCAN+rVV10 single points on the same structures for 1099 steps of smaller fragments without spin. Its barriers differed from our DFT code's by a mean 0.004 eV (0.6% of their mean size), and by at most 0.03."], "outcome": "The top is a saddle that was converged on DFT's forces, with a negative curvature along its mode. DFT relaxations from its two sides gave the structures before and after it. Those could stop at 0.05 eV/Å, so either may be a shelf and no true minimum. The saddle's mode hardly changes the reacting I–H distance, so it's mainly another motion, such as a turn, a slide or an approach to the slab.", "top_above_the_reactants_eV": {"rev-vdW-DF2": 0.11, "r²SCAN+rVV10": 0.13, "optB88-vdW": 0.1, "RPBE": 0.14, "range": "0.04 eV, 33% of their mean size (0.03 eV without RPBE)"}, "top_above_the_free_molecule_eV": {"rev-vdW-DF2": -0.59, "r²SCAN+rVV10": -0.57, "optB88-vdW": -0.63, "RPBE": -0.09, "range": "0.54 eV, 115% of their mean size (0.06 eV without RPBE)", "signs": "agree"}, "reaction_energy_eV": {"rev-vdW-DF2": -2.41, "r²SCAN+rVV10": -2.64, "optB88-vdW": -2.51, "RPBE": -2.47, "range": "0.23 eV, 9% of their mean size (0.23 eV without RPBE)", "signs": "agree"}, "rates": {"about": "By transition-state theory, at kT/h over the highest in free energy of the top and the two sides, with no tunnelling, diffusion or count of equivalent paths. Where two fragments meet, a constant is per site, and is to be multiplied by both coverages. The adsorbate's atoms vibrate harmonically on a rigid slab, with imaginary modes and those under 50 cm⁻¹ raised to that, which understates the entropy of what is loosely bound.", "°C": [200, 300, 400], "forward": {"rev-vdW-DF2_zero_point_change_to_the_top_eV": -0.05, "rev-vdW-DF2_prefactor_over_the_top_at_300_°C_per_s": "3.8e+12", "log10_rate_constant_per_s": {"rev-vdW-DF2": [12.0, 12.1, 12.2], "r²SCAN+rVV10": [11.7, 11.9, 12.1], "optB88-vdW": [12.0, 12.1, 12.2], "RPBE": [11.6, 11.8, 11.9], "range": [0.4, 0.3, 0.3], "range_without_RPBE": [0.3, 0.2, 0.1]}}, "backward": {"rev-vdW-DF2_zero_point_change_to_the_top_eV": -0.06, "rev-vdW-DF2_prefactor_over_the_top_at_300_°C_per_s": "9.6e+12", "log10_rate_constant_per_s": {"rev-vdW-DF2": [-13.2, -8.6, -5.3], "r²SCAN+rVV10": [-15.9, -10.8, -7.2], "optB88-vdW": [-14.2, -9.4, -6.0], "RPBE": [-14.3, -9.5, -6.1], "range": [2.7, 2.2, 1.9], "range_without_RPBE": [2.7, 2.2, 1.9]}}, "from_the_gas": {"about": "Of an ideal gas that is trapped at every collision, and then either leaves or takes this step, on 15 sites a nm².", "collisions_per_site_and_s_at_10_Pa": [7100.0, 6500.0, 6000.0], "log10_chance_per_collision": {"rev-vdW-DF2": [0.0, 0.0, 0.0], "r²SCAN+rVV10": [0.0, 0.0, 0.0], "optB88-vdW": [0.0, 0.0, 0.0], "RPBE": [-1.1, -1.3, -1.3], "range": [1.1, 1.3, 1.3], "range_without_RPBE": [0.0, 0.0, 0.0]}}}, "in_rev-vdW-DF2": {"apart": {"HI*": "I to 2 Sc", "H*": "H to 2 Sc", "I*": "I to 2 Sc"}, "along_the_path": {"before": {"eV_against_the_top_on_the_structures_mesh": -0.07, "parting_I1–H2_Å": 1.73, "bonded": "I to 2 Sc"}, "top": {"eV_against_the_top_on_the_structures_mesh": 0.0, "parting_I1–H2_Å": 1.76, "bonded": "I to 2 Sc"}, "after": {"eV_against_the_top_on_the_structures_mesh": -2.5, "parting_I1–H2_Å": 4.14, "bonded": "I to 2 Sc; H to 2 Sc"}}, "at_the_top": {"bonds_to_the_slab_Å": {"I1–Sc(s)": [3.11, 3.12]}, "own_bonds_Å": {"I1–H2": 1.76}, "bader_charge_e": -0.32, "bader_charges_e": {"I1": -0.19, "H2": -0.13}, "work_function_eV": {"clean": 2.93, "with_it": 3.1}, "d_band_centre_of_the_bonded_atoms_when_clean_eV": 1.38, "largest_move_of_a_slab_atom_Å": 0.06, "wavenumbers_cm-1": "75i 34 67 156 213 1126", "structure_Å": "I1 0.00 0.00 2.59; H2 -1.27 1.17 2.94; Sc(s) 1.14 1.39 0.04; Sc(s) -1.28 -1.25 0.04"}}, "notes": ["No barrier was sought between the gas and its adsorbed state."], "run_times": ["a search for a fragment's poses with the learned potential PET-MAD (66 atoms): 89 s on 16 vCPUs (AMD EPYC).", "a search for a step's saddles with the learned potential PET-MAD (66 atoms): 339 s on 16 vCPUs (AMD EPYC).", "rev-vdW-DF2 search for a saddle and its ends in our DFT code, with the learned potential PET-MAD choosing the steps, 2 runs (66 atoms): 586 to 633 s each on 16 vCPUs (AMD EPYC, Intel Xeon).", "rev-vdW-DF2 relaxation of a slab in our DFT code (64 atoms): 66 s on 16 vCPUs (Intel Xeon).", "rev-vdW-DF2 single point on a slab in our DFT code, with a search for lower electronic states, 3 runs (64 to 66 atoms): 26 to 437 s each on 16 vCPUs (AMD EPYC, Intel Xeon).", "r²SCAN+rVV10 single point on a slab in our DFT code, with a search for lower electronic states, 2 runs (64 to 66 atoms): 99 to 156 s each on 16 vCPUs (AMD EPYC).", "optB88-vdW single point on a slab in our DFT code, with a search for lower electronic states, 2 runs (64 to 66 atoms): 34 to 56 s each on 16 vCPUs (AMD EPYC).", "RPBE single point on a slab in our DFT code, with a search for lower electronic states, 2 runs (64 to 66 atoms): 36 to 48 s each on 16 vCPUs (AMD EPYC, Intel Xeon).", "searches for saddles and their ends with a learned potential, and not DFT (66 atoms): 28 s on one shared H100.", "rev-vdW-DF2 force constants of an adsorbate by finite differences in our DFT code (66 atoms): 294 s on 16 vCPUs (Intel Xeon)."]}